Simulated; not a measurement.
{"formula": "CsTiP2S8", "space_group": "Cc", "property": "orbital make-up of the electronic states", "method": {"name": "r²SCAN+rVV10, with Löwdin's projections of the states", "program": "our DFT code", "known_error": "In our tests on 61 crystals, our DFT code and VASP agreed within 0.05 eV on a centre and 1 point on a share nine times in ten, but another choice of orbitals often changes a share by 10 to 60% of itself, and typically moves a centre by 0.1 eV, or by 0.3 for an early metal's d and 0.7 for a metal's p."}, "notes": ["Our DFT code projects the states on free atoms' orbitals, made orthogonal by Löwdin's method, and our own script averages over energy, so counts and shares are approximate.", "A shell's centre is the mean energy of the middle 80% of its filled states, over all its element's atoms, and its marks are the means around their 10% and 90% points. Its count includes its share of the bonds, so a formally empty shell has one too.", "Energies are from the valence-band top, and states are counted down to −17 eV. A shell may have gaps between its marks, so its centre is a mean and needn't be a level. Weight in a distant band can pull a mark far out, and the centre too.", "The shares of the highest filled and the lowest empty state are means over any states that are degenerate with them. Those within 0.3 eV can differ, since a flatter band nearby can outweigh that state.", "The rest of the states lies in shells that aren't named, such as most elements' outer s, or in no orbital, as between the atoms. Most metals' empty p shells aren't projected on, so their neighbours' counts and shares take in part of that weight.", "The empty d shell of Cs isn't projected on, so the other atoms' shares take in part of that weight.", "These states are calculated without spin–orbit coupling, which would split Cs 5p.", "The remaining notes are on the crystal's structure and ground state.", "The gap in r²SCAN+rVV10 is typically 20 to 30% too narrow, by our tests."], "structure": {"cell": {"a": 22.011, "b": 6.903, "c": 17.126, "beta": 98.38}, "sites": [["Cs", "4a", 0, 0.2048, 0], ["Cs", "4a", 0.1597, 0.2622, 0.7347], ["Ti", "4a", 0.2638, 0.3773, 0.0048], ["Ti", "4a", 0.4158, 0.1554, 0.7478], ["P", "4a", 0.0513, 0.2308, 0.2484], ["P", "4a", 0.1449, 0.364, 0.4936], ["P", "4a", 0.3353, 0.3244, 0.8655], ["P", "4a", 0.3433, 0.1503, 0.1405], ["S", "4a", 0.0172, 0.4919, 0.2792], ["S", "4a", 0.0706, 0.3046, 0.5392], ["S", "4a", 0.0758, 0.0608, 0.3536], ["S", "4a", 0.1182, 0.2435, 0.1851], ["S", "4a", 0.1531, 0.3592, 0.9523], ["S", "4a", 0.1595, 0.1607, 0.4022], ["S", "4a", 0.2302, 0.3241, 0.5584], ["S", "4a", 0.2501, 0.1579, 0.1106], ["S", "4a", 0.2774, 0.1306, 0.9066], ["S", "4a", 0.3171, 0.4208, 0.4181], ["S", "4a", 0.3223, 0.3463, 0.7457], ["S", "4a", 0.3679, 0.3763, 0.0758], ["S", "4a", 0.3718, 0.162, 0.2591], ["S", "4a", 0.381, 0.1026, 0.6082], ["S", "4a", 0.4237, 0.2242, 0.8886], ["S", "4a", 0.4752, 0.4263, 0.7047]], "relaxed_in": "r²SCAN+rVV10", "starting_structure": "a measured one from the Crystallography Open Database"}, "values": {"filled_shells": {"Cs 5p": {"electrons_per_atom": 6.0, "centre_eV": -7.32, "lower_mark_eV": -7.6, "upper_mark_eV": -7.0}, "Ti 3d": {"electrons_per_atom": 2.6, "centre_eV": -2.39, "lower_mark_eV": null, "upper_mark_eV": -0.8}, "P 3p": {"electrons_per_atom": 2.8, "centre_eV": null, "lower_mark_eV": null, "upper_mark_eV": -3.6}, "S 3p": {"electrons_per_atom": 4.5, "centre_eV": -2.32, "lower_mark_eV": -5.9, "upper_mark_eV": -0.5}}, "shares_within_0.3_eV_of_the_valence_band_top_percent": {"S 3p": 95, "Ti 3d": 2, "P 3p": 1, "the rest": 2}, "shares_within_0.3_eV_of_the_conduction_band_bottom_percent": {"Ti 3d": 74, "S 3p": 18, "P 3p": 1, "the rest": 7}, "shares_of_the_highest_filled_state_percent": {"S 3p": 96, "Ti 3d": 1, "P 3p": 1, "the rest": 2}, "shares_of_the_lowest_empty_state_percent": {"Ti 3d": 75, "S 3p": 16, "the rest": 8}}, "ground_state": {"method": "r²SCAN+rVV10", "program": "our DFT code", "energy_above_hull_meV_per_atom": 0, "magnetic_order": "none"}, "notes_on_the_results": {"notes": ["Part of P 3p lies far down, among the s bands, which pull its lower mark down to −12.9 eV, and can pull its centre too, which comes out at −7.52 eV, so neither is given as a value.", "Part of Ti 3d lies far down, among the s bands, which pull its lower mark down to −7.5 eV, so that isn't given as a value.", "The highest energy at which Cs 5p holds most of the states is −7.01 eV, and the next band begins 1.25 eV above that."]}, "run_times": {"this_property": ["Our DFT code, r²SCAN+rVV10 single point with density of states (48 atoms, 48 k-points, 324-point k-mesh for the density of states): 14 min on 16 vCPUs (AMD EPYC)."]}}